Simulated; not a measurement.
{"formula": "Sr4SbS2", "space_group": "Cmcm", "property": "band gap", "method": {"name": "HSE06, without phonons or spin–orbit coupling, but for the values that name the coupling", "program": "dft", "known_error": "We have no test on such magnets, and in our tests on 44 magnetic insulators of 3d metals HSE06 missed the measured gap by 0.7 eV on average."}, "notes": ["Whether the gap is direct is judged in the zone of the magnetic cell, which is twice as large as the crystal's primitive cell and folds its bands.", "That is with the moments along c, and is only an estimate, since a magnet's band edges may be other states in the two methods.", "The remaining notes are on the crystal's structure and ground state.", "r²SCAN+rVV10 can choose the wrong magnetic order, or give one to a crystal that really has none."], "structure": {"cell": {"a": 4.446, "b": 14.096, "c": 14.455}, "sites": [["Sr", "4a", 0, 0, 0], ["Sr", "4c", 0, 0.4402, 0.25], ["Sr", "8f", 0, 0.2679, 0.621], ["Sb", "4c", 0, 0.1124, 0.25], ["S", "8f", 0, 0.3671, 0.0558]], "relaxed_in": "r²SCAN+rVV10", "starting_structure": "a calculated one from the Alexandria database"}, "values": {"band_gap_eV": 0.65, "gap_type": "indirect", "least_direct_gap_eV": 0.7, "band_gap_with_spin_orbit_eV": 0.65}, "ground_state": {"method": "r²SCAN+rVV10", "program": "dft", "energy_above_hull_meV_per_atom": 68, "band_gap_eV": 0.41, "band_gap_with_spin_orbit_eV": 0.41, "magnetic_order": "antiferromagnetic"}, "notes_on_the_results": {"notes": ["Spin–orbit coupling doesn't change the gap in r²SCAN+rVV10 on this structure, and so is taken not to change HSE06's."]}, "run_times": {"this_property": ["HSE06 single point with band energies (28 atoms, 10 k-points, bands at 7 k-points, spin-polarised): 48 s on 32 vCPUs (AMD EPYC)."]}}